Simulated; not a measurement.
{"step": "SiHCl3* → SiHCl2* + Cl*", "covered_by": "Si*, 14 in the cell, or 13.4 a nm²", "face": "δ-Ni₂Si(100)", "about": "Part of a network of reactions for the thermal atomic layer deposition of Ni2Si on itself. The slab was cut from the crystal at rev-vdW-DF2's lattice (a = 5.016, b = 3.715, c = 7.040 Å), and is 6.9 Å thick, with its lowest 44% of atoms held and Ni outermost. In rev-vdW-DF2 it had the lowest surface energy, by only 1 to 3%, of 57 endings of 9 low-index faces that aren't polar, each in its smallest cell, at chemical potentials midway between those of the film's equilibria with its two neighbouring solids. In rev-vdW-DF2's tests of this slab with Cl, CO and an adatom, a finer k-mesh than the energies' moved an energy of adsorption by up to 0.007 eV (0.5%), a wider cell (where the site was the same) by 0.009 eV (0.7%), and more held layers by 0.07 eV (5.0%), where the percentages are of those energies' mean size. The film is taken to be this form of the crystal, though it may grow in another, or be amorphous.", "method": "Plane-wave PAW DFT in our DFT code. rev-vdW-DF2 made the structures and vibrations, from starts that learned potentials proposed, and r²SCAN+rVV10, optB88-vdW and RPBE are single points on those structures. optB88-vdW is close kin to rev-vdW-DF2, so their agreement shows little. RPBE has no dispersion, so it binds large fragments too weakly, to the slab and to each other. A star marks what is adsorbed. Energies are electronic, with no zero-point energy unless they say so. PET-MAD ran with D3 dispersion. The slab is Ni48Si24, with its lowest 32 atoms held, in a cell of 1.05 nm² by 27.5 Å, with a dipole correction. Its k-mesh is 2×2 shifted for structures and 3×3 for energies, which are extrapolated from a Gaussian smearing of 0.2 eV. Each energy had a search for lower electronic states. rev-vdW-DF2's also tested for a magnet, and the other methods have spin only where it found one. In a bond or a structure the slab's atoms are marked (s) and the layer's (l), and z is from the slab's highest atom under the layer alone. Atoms count as bonded within 1.22 times the sum of their covalent radii plus 0.1 Å, and hollows of different stacking aren't told apart. Wavenumbers are with the slab held still, so by the reduced mass the stretch of a bond to one of its atoms is too low, by up to about half where that atom is much the lighter. The layer is held still too, so the stretch of a heavy atom's bond to one of its light atoms can be several times too low. The layer serves as the surface. Its atoms stay near their places in the lowest arrangement found in which all touch the slab, and none of the slab's moves by over about 1.8 Å. Each energy is taken against that layer alone. Whatever the equation names is added to the whole layer. Whether such a layer would form, or last at a process's temperature, isn't tested here. Each reactant and product is at its lowest found, in a cell of its own with the whole layer. But SiHCl3* was sought by landing the free molecule, so a lower form may lie behind a barrier. A path may pass through such a form, and the values still count from the given one.", "the_layer_alone_in_rev-vdW-DF2": {"copies_by_their_bonds": {"Si to 2 Ni": 4, "Si to 3 Ni and 2 Si": 4, "Si to 2 Ni and 1 Si": 2, "Si to 3 Ni and 1 Si": 2, "Si to 1 Ni": 2}, "contacts_of_bonding_length_between_copies": {"Si–Si": 18}}, "search": "The learned potential PET-MAD began 18 scans and 40 guesses with the bonds half made, and refined the lowest. DFT tried 3 of its lowest paths, and a lower one may exist. Moves between sites are taken to be faster than the step.", "known_errors": ["Against 15 barriers of small molecules on Ru, Rh, Ir and NiAl, derived from measurements (three are those of functionals that match molecular beams, one of them RPBE), the mean absolute error was 0.41 eV (46% of the mean size) in rev-vdW-DF2, 0.50 (55%) in r²SCAN+rVV10, 0.35 (39%) in optB88-vdW and 0.16 (18%) in RPBE. On average rev-vdW-DF2 put the 7 from the gas 0.56 eV (77%) too low, the 5 splittings on the surface 0.29 eV (31%) too low and the 3 recombinations 0.28 eV (22%) too high. In rev-vdW-DF2, 29 differences between them of over 0.2 eV (0.87 on average) were 58% off, and 86% had the right sign. So rev-vdW-DF2 missed our pass mark (0.2 eV and 25%, with differences under 50% off and 85% right in sign). RPBE met it. Trends between faces are barely tested. No measured case had a halogen, a precursor or a large ligand, or was on Mo or a silicide.", "That check is of clean faces. Among spectators only two values were checked, water's binding among O on Ru and CO's barrier to burning among O on Rh (with 0.44 of a layer, against the measured 0.5), and the mean absolute error was 0.18 eV (20% of the mean size) in rev-vdW-DF2, 0.33 (37%) in r²SCAN+rVV10, 0.18 (21%) in optB88-vdW and 0.27 (30%) in RPBE. These are too few for a pass.", "A lower arrangement may exist. A fragment that is no step's reactant has seldom had such a start.", "Of 161 random states and tops on covered faces, a search twice as long from another seed found one lower by over 0.1 eV for 29 (18%), by 1.12 eV at most, and only a higher one for 25. It found one for 1 of the 2 that had none.", "In 14 random cases with no spin in the narrower cells, VASP's r²SCAN+rVV10 gave the saddles' heights over their two ends within 0.008 eV of this program's on average (1.0% of their mean size), and 0.04 eV at worst."], "outcome": "The top is a saddle that was converged on DFT's forces, with a negative curvature along its mode. DFT relaxations from its two sides gave the structures before and after it. Those could stop at 0.05 eV/Å, so either may be a shelf and no true minimum.", "top_above_the_reactants_eV": {"covered": {"rev-vdW-DF2": 0.49, "r²SCAN+rVV10": 0.52, "optB88-vdW": 0.54, "RPBE": 0.65, "range": "0.16 eV, 29% of their mean size (0.05 eV without RPBE)"}, "clean": {"rev-vdW-DF2": 0.26, "r²SCAN+rVV10": 0.28, "optB88-vdW": 0.28, "RPBE": 0.3}}, "top_above_the_free_molecule_eV": {"covered": {"rev-vdW-DF2": 0.02, "r²SCAN+rVV10": 0.04, "optB88-vdW": -0.04, "RPBE": 0.94, "range": "0.98 eV, 377% of their mean size (0.08 eV without RPBE)", "signs": "differ"}, "clean": {"rev-vdW-DF2": -1.31, "r²SCAN+rVV10": -1.53, "optB88-vdW": -1.24, "RPBE": -0.32}}, "top_above_the_products_eV": {"covered": {"rev-vdW-DF2": 1.89, "r²SCAN+rVV10": 2.39, "optB88-vdW": 1.84, "RPBE": 2.02, "range": "0.55 eV, 27% of their mean size (0.55 eV without RPBE)"}, "clean": {"rev-vdW-DF2": 0.93, "r²SCAN+rVV10": 1.11, "optB88-vdW": 0.81, "RPBE": 0.74}}, "reaction_energy_eV": {"covered": {"rev-vdW-DF2": -1.4, "r²SCAN+rVV10": -1.86, "optB88-vdW": -1.3, "RPBE": -1.37, "range": "0.56 eV, 38% of their mean size (0.56 eV without RPBE)", "signs": "agree"}, "clean": {"rev-vdW-DF2": -0.68, "r²SCAN+rVV10": -0.83, "optB88-vdW": -0.53, "RPBE": -0.44}}, "rise_of_the_top_from_the_clean_face_eV": {"rev-vdW-DF2": 1.33, "r²SCAN+rVV10": 1.57, "optB88-vdW": 1.2, "RPBE": 1.26, "range": "0.37 eV, 28% of their mean size (0.37 eV without RPBE)", "signs": "agree"}, "rates": {"about": "By transition-state theory, at kT/h over the highest in free energy of the top and the two sides, with no tunnelling, diffusion or count of equivalent paths. Where two fragments meet, a constant is per site, and is to be multiplied by both coverages. The adsorbate's atoms vibrate harmonically on a rigid slab, with imaginary modes and those under 50 cm⁻¹ raised to that, which understates the entropy of what is loosely bound. They leave out the layer's own vibrations and the entropy of its arrangements.", "°C": [200, 300, 400], "forward": {"rev-vdW-DF2_zero_point_change_to_the_top_eV": -0.01, "rev-vdW-DF2_prefactor_over_the_top_at_300_°C_per_s": "1.4e+12", "log10_rate_constant_per_s": {"rev-vdW-DF2": [7.0, 7.9, 8.6], "r²SCAN+rVV10": [6.7, 7.6, 8.3], "optB88-vdW": [6.5, 7.5, 8.2], "RPBE": [5.3, 6.5, 7.4], "range": [1.7, 1.4, 1.2], "range_without_RPBE": [0.5, 0.4, 0.4]}}, "backward": {"rev-vdW-DF2_zero_point_change_to_the_top_eV": 0.0, "rev-vdW-DF2_prefactor_over_the_top_at_300_°C_per_s": "4.1e+12", "log10_rate_constant_per_s": {"rev-vdW-DF2": [-7.6, -4.0, -1.5], "r²SCAN+rVV10": [-12.9, -8.4, -5.3], "optB88-vdW": [-7.0, -3.6, -1.2], "RPBE": [-9.0, -5.2, -2.6], "range": [5.9, 4.8, 4.1], "range_without_RPBE": [5.9, 4.8, 4.1]}}, "from_the_gas": {"about": "Of an ideal gas that is trapped at every collision, and then either leaves or takes this step, on 15 sites a nm².", "collisions_per_site_and_s_at_10_Pa": [6900.0, 6300.0, 5800.0], "log10_chance_per_collision": {"rev-vdW-DF2": [-4.4, -4.2, -4.0], "r²SCAN+rVV10": [-4.7, -4.4, -4.2], "optB88-vdW": [-3.9, -3.7, -3.6], "RPBE": [-14.2, -12.3, -10.9], "range": [10.3, 8.6, 7.3], "range_without_RPBE": [0.8, 0.7, 0.6]}}}, "in_rev-vdW-DF2": {"apart": {"SiHCl3*": "no bond to the slab", "Cl*": "Cl to 1 Si", "SiHCl2*": "Si to 1 Si"}, "along_the_path": {"before": {"eV_against_the_top_on_the_structures_mesh": -0.44, "parting_Si2–Cl5_Å": 2.05, "bonded": "no bond to the slab"}, "top": {"eV_against_the_top_on_the_structures_mesh": 0.0, "parting_Si2–Cl5_Å": 2.15, "bonded": "Si to 1 Si"}, "after": {"eV_against_the_top_on_the_structures_mesh": -1.11, "parting_Si2–Cl5_Å": 3.21, "bonded": "Si to 1 Si; Cl to 1 Si"}}, "at_the_top": {"bonds_to_the_slab_Å": {"Si2–Si(l)": [2.76]}, "own_bonds_Å": {"Cl1–Si2": 2.08, "Si2–H3": 1.48, "Si2–Cl4": 2.12, "Si2–Cl5": 2.15}, "bader_charge_e": -0.28, "bader_charges_e": {"Cl1": -0.74, "Si2": 2.54, "H3": -0.62, "Cl4": -0.73, "Cl5": -0.73}, "work_function_eV": {"the_layer_alone": 4.92, "with_it": 5.3}, "wavenumbers_cm-1": "77i 21 39 50 69 92 126 141 166 350 474 511 806 894 2181", "structure_Å": "Cl1 0.00 0.00 4.65; Si2 -1.26 1.61 4.27; H3 -1.33 2.22 5.62; Cl4 -3.33 1.13 4.16; Cl5 -0.22 3.27 3.40; Si(l) -1.46 0.90 1.61"}}, "notes": ["SiHCl3* is bound differently on the clean face (Cl to 1 Ni; Si to 1 Ni; H to 1 Ni), so the two faces' values are of unlike states.", "SiHCl3* is taken as it lands from the gas, with no full bond from its Si to the slab. A form with one may be much lower, and may be the one in which it lands on another face.", "The two faces' tops are bound in unlike ways, so their difference includes a change of path.", "In RPBE the reactant lies above the free molecule at this structure, so barriers and rates from that state mean little there."], "doubts": ["Some of these results are doubtful; see the notes after them."], "notes_on_the_results": {"doubts": ["In rev-vdW-DF2 3 of 5 starts of SiHCl3* on the clean face didn't stay as they were. The lowest of those became SiCl3* + H*, 0.17 eV below the given state, which may be short-lived.", "On PET-MAD 28 of 112 starts of SiHCl3* on the clean face broke up, so it may split as it lands. Its state is only the lowest that stayed whole.", "Cl* moves an atom of the slab or the layer by 0.79 Å, so it doesn't simply lie on the face as that was cut.", "SiHCl2* moves an atom of the slab or the layer by 0.83 Å, so it doesn't simply lie on the face as that was cut."]}, "run_times": ["a search for a fragment's layers with the learned potential PET-MAD (97 atoms): 3,870 s on 16 vCPUs (AMD EPYC).", "anneals by molecular dynamics, and relaxations with a learned potential, and not DFT (86 atoms): 100 s on one shared H100.", "relaxations with a learned potential, and not DFT (86 atoms): 1 s on one shared H100.", "rev-vdW-DF2 relaxation of a slab in our DFT code, 5 runs (86 atoms): 53 to 94 s each on 16 vCPUs (AMD EPYC).", "rev-vdW-DF2 single point on a slab in our DFT code, with a search for lower electronic states, 4 runs (86 to 91 atoms): 29 to 490 s each on 16 vCPUs (AMD EPYC, Intel Xeon).", "a search for a fragment's poses with the learned potential PET-MAD (91 atoms): 746 s on 16 vCPUs (Intel Xeon).", "a search for a step's saddles with the learned potential PET-MAD (91 atoms): 3,719 s on 16 vCPUs (AMD EPYC).", "rev-vdW-DF2 search for a saddle and its ends in our DFT code, with the learned potential PET-MAD choosing the steps (91 atoms): 2,195 s on 16 vCPUs (Intel Xeon).", "r²SCAN+rVV10 single point on a slab in our DFT code, with a search for lower electronic states, 2 runs (86 to 91 atoms): 181 to 289 s each on 16 vCPUs (AMD EPYC).", "optB88-vdW single point on a slab in our DFT code, with a search for lower electronic states, 2 runs (86 to 91 atoms): 52 to 109 s each on 16 vCPUs (AMD EPYC, Intel Xeon).", "RPBE single point on a slab in our DFT code, with a search for lower electronic states, 2 runs (86 to 91 atoms): 68 s each on 16 vCPUs (Intel Xeon).", "rev-vdW-DF2 force constants of an adsorbate by finite differences in our DFT code (91 atoms): 674 s on 16 vCPUs (Intel Xeon)."]}